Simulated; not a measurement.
{"formula": "CsTa2(P3O10)(PO4)2", "space_group": "P-1", "property": "relaxed structure and formation energy", "method": {"name": "r²SCAN", "program": "dft", "known_error": "On oxides and halides in our tests, it missed measured formation enthalpies by 0.07 eV per atom and volumes by 1% on average. Its competing phases and elements may have used any of our builds. Put on one zero, their energies agreed within 0.13 meV per atom in nine of ten, but about one magnetic run in fifty ended in another state."}, "notes": ["A learned potential took the relaxation's first steps, and DFT finished it. No distortion of lower symmetry was looked for, except any that an order of spins or orbitals brings, so the crystal may be unstable against one.", "The values with spin–orbit coupling rest on a further run, with no atom moved. All the others leave it out.", "The hull is built from a list of measured and predicted phases of these elements, in the same method. Most of those were relaxed by a learned potential and then loosely by DFT, which in a few left the potential's cell as it was.", "In our tests the cohesive energies of 22 transition metals missed by 0.4 eV per atom on average, and a compound carries its elements' errors in proportion.", "A label such as Ta1 counts that element's sites, in the structure's order.", "The formation energy is relative to bcc Cs, bcc Ta, black P (measured enthalpies usually start from red P or else from white P, which lies higher) and O₂ molecules.", "Our list of phases has no other structure of this formula, so none was compared.", "In a wide-gap oxide of Ti, V, Nb, Ta, Mo or W, the gap in r²SCAN is typically 0 to 15% below the measured edge of absorption, by our tests."], "structure": {"cell": {"a": 5.16, "b": 10.989, "c": 14.453, "alpha": 82.8, "beta": 86.79, "gamma": 84.69}, "sites": [["Cs", "2i", 0.203, 0.3989, 0.1214], ["Ta", "2i", 0.2014, 0.2107, 0.4907], ["Ta", "2i", 0.2491, 0.9425, 0.1469], ["P", "2i", 0.1013, 0.4135, 0.6536], ["P", "2i", 0.2034, 0.2685, 0.8319], ["P", "2i", 0.2797, 0.8721, 0.922], ["P", "2i", 0.292, 0.9462, 0.3885], ["P", "2i", 0.3068, 0.6473, 0.6386], ["O", "2i", 0.0418, 0.7991, 0.1781], ["O", "2i", 0.0499, 0.8971, 0.441], ["O", "2i", 0.0667, 0.9464, 0.8596], ["O", "2i", 0.063, 0.7236, 0.5955], ["O", "2i", 0.0908, 0.3352, 0.5724], ["O", "2i", 0.1459, 0.5339, 0.3084], ["O", "2i", 0.1786, 0.3603, 0.8977], ["O", "2i", 0.2447, 0.9308, 0.016], ["O", "2i", 0.2645, 0.7385, 0.9343], ["O", "2i", 0.2614, 0.954, 0.2845], ["O", "2i", 0.2758, 0.3284, 0.7263], ["O", "2i", 0.2923, 0.5128, 0.6082], ["O", "2i", 0.3185, 0.0751, 0.4155], ["O", "2i", 0.3228, 0.6499, 0.7387], ["O", "2i", 0.4307, 0.1676, 0.8461], ["O", "2i", 0.4595, 0.3084, 0.4248], ["O", "2i", 0.4568, 0.0858, 0.1229], ["O", "2i", 0.4656, 0.138, 0.583]], "relaxed_in": "r²SCAN", "before_relaxation": {"source": "a calculated one from the Materials Project", "space_group": "P-1", "cell": {"a": 5.152, "b": 10.936, "c": 14.428, "alpha": 82.91, "beta": 86.93, "gamma": 84.67}, "sites": [["Cs", "2i", 0.2053, 0.3996, 0.12], ["Ta", "2i", 0.201, 0.2111, 0.4905], ["Ta", "2i", 0.25, 0.943, 0.1466], ["P", "2i", 0.0992, 0.4141, 0.6541], ["P", "2i", 0.2027, 0.2692, 0.8329], ["P", "2i", 0.2795, 0.8714, 0.922], ["P", "2i", 0.29, 0.9457, 0.3884], ["P", "2i", 0.3092, 0.648, 0.6396], ["O", "2i", 0.0432, 0.7983, 0.1763], ["O", "2i", 0.0449, 0.8987, 0.4394], ["O", "2i", 0.0667, 0.9455, 0.8594], ["O", "2i", 0.069, 0.7255, 0.5948], ["O", "2i", 0.0893, 0.3362, 0.5725], ["O", "2i", 0.1479, 0.5326, 0.3084], ["O", "2i", 0.1806, 0.3619, 0.8983], ["O", "2i", 0.2461, 0.9321, 0.0152], ["O", "2i", 0.2627, 0.7376, 0.9358], ["O", "2i", 0.2631, 0.9531, 0.2844], ["O", "2i", 0.2715, 0.3285, 0.7272], ["O", "2i", 0.2914, 0.5132, 0.6098], ["O", "2i", 0.319, 0.0747, 0.4152], ["O", "2i", 0.3222, 0.652, 0.7396], ["O", "2i", 0.4291, 0.1679, 0.8469], ["O", "2i", 0.4544, 0.3103, 0.4228], ["O", "2i", 0.4573, 0.0875, 0.1234], ["O", "2i", 0.4711, 0.1402, 0.5817]]}}, "values": {"formation_energy_eV_per_atom": -2.585, "energy_above_hull_meV_per_atom": 0, "cohesive_energy_eV_per_atom": 5.84, "band_gap_eV": 3.51, "gap_is_direct": false, "least_direct_gap_eV": 3.53, "density_g_per_cm3": 3.85, "volume_Å3_per_atom": 15.55, "magnetic_order": "none", "formation_energy_with_spin_orbit_eV_per_atom": -2.584, "band_gap_with_spin_orbit_eV": 3.43, "least_direct_gap_with_spin_orbit_eV": 3.43, "dimensions_of_bonding": 3, "is_polar": false, "nearest_neighbours_Å": {"P–O": 1.46, "Ta–O": 1.91, "Cs–O": 3.13}, "neighbours": {"Cs": "8 O at 3.13 to 3.56 Å [1 more O at 4.13 Å]", "Ta1 and Ta2": "6 O at 1.91 to 2.01 Å [TaO₆ octahedron]", "P1, P2, P3, P4 and P5": "4 O at 1.46 to 1.62 Å", "O1, O2, O3, O4, O5, O8, O10, O13, O15, O16 and O18": "1 P at 1.51 to 1.57 Å and 1 Ta at 1.91 to 2.01 Å (P–O–Ta 148 to 172°)", "O6": "1 P at 1.46 Å and 1 Cs at 3.23 Å", "O7, O9 and O14": "1 P at 1.46 to 1.47 Å and 2 Cs at 3.13 to 3.33 Å", "O11 and O12": "2 P at 1.58 to 1.62 Å (126 to 130° apart)", "O17": "1 P at 1.56 Å, 1 Ta at 1.97 Å (P–O–Ta 143°) and 1 Cs at 3.56 Å"}, "shortest_distances_of_other_pairs_Å": {"Cs–P": 3.9}, "lowest_mixture_of_other_formulas": [{"formula": "CsTa(PO4)2", "space_group": "C2/m", "share_of_atoms": 0.462, "formation_energy_eV_per_atom": -2.688, "structure_is_from": "the Materials Project"}, {"formula": "P2O5", "space_group": "Pnma", "share_of_atoms": 0.269, "formation_energy_eV_per_atom": -2.118, "structure_is_from": "the Materials Project"}, {"formula": "TaO(PO4)", "space_group": "Pnma", "share_of_atoms": 0.269, "formation_energy_eV_per_atom": -2.812, "structure_is_from": "the Materials Project"}], "energy_above_that_mixture_meV_per_atom": -18}, "notes_on_the_results": {"notes": ["Through its 6 O, each Ta shares corners with 6 P. Through its 4 O, each P shares corners with 1 to 4 Ta and 0 to 2 P (P–O–P 126 to 130°). That count leaves out Cs.", "The relaxed crystal is itself among the listed phases, one from the Materials Project, and the Materials Project or the COD lists a sample in its space group.", "No moments survive from a start with parallel spins.", "The band gap is indirect, from the zone-boundary point k = (0, 0, 0.5) to the zone-boundary point k = (0, 0.5, 0). The least direct gap lies at the zone-boundary point k = (0, 0, 0.5). Here k is in the reciprocal axes of the conventional cell."]}, "run_times": {"relaxation_and_ground_state": ["The learned potential PET-MAD, first guess at the structure, which DFT may not use (52 atoms): 22 s on 4 vCPUs (AMD EPYC).", "r²SCAN single point, 3 runs (52 atoms): from 9 s (8 k-points) to 27 s (56 k-points) on 16 vCPUs (AMD EPYC), summing to 56 s.", "r²SCAN relaxation (52 atoms, 16 k-points, 9 steps): 54 s on 16 vCPUs (Intel Xeon).", "r²SCAN single point with band energies, 2 runs (52 atoms, 16 k-points, bands at 59 k-points): 38 to 40 s each on 16 vCPUs (AMD EPYC).", "r²SCAN+SOC single point with band energies (52 atoms, 8 k-points, bands at 12 k-points): 37 s on 16 vCPUs (AMD EPYC).", "Together these used 61 vCPU-minutes."]}}